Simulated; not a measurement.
{"formula": "In3Al2F9", "space_group": "R-3c", "property": "band gap under pressure", "method": {"name": "r²SCAN, from cells of slightly less and more volume with the shape and atoms relaxed, at 0 K", "program": "dft", "known_error": "In our tests of r²SCAN on nine mostly stiff crystals without moments, the gap's dE/d ln V was on average 1.0 eV from the measured one and its dE/dP 7 meV per GPa, though a soft crystal's error per GPa can be many times that."}, "notes": ["The remaining notes are on the crystal's structure and ground state.", "The gap of a halide in r²SCAN is typically 25 to 35% too narrow, by our tests."], "caution": "Some of these results are doubtful; see the notes after them.", "values": {"gap_slope_with_pressure_meV_per_GPa": -46.7, "gap_slope_with_log_volume_eV": 0.71, "least_direct_gap_slope_with_log_volume_eV": 0.64, "hydrostatic_bulk_modulus_GPa": 15.2}, "structure": {"cell": {"a": 10.413, "c": 14.195}, "sites": [["In", "18e", 0.3764, 0, 0.25], ["Al", "12c", 0, 0, 0.1564], ["F", "18e", 0.8693, 0, 0.25], ["F", "36f", 0.0105, 0.1516, 0.096]], "relaxed_in": "r²SCAN", "starting_structure": "a calculated one from the Alexandria database"}, "ground_state": {"method": "r²SCAN", "program": "dft", "energy_above_hull_meV_per_atom": 95, "band_gap_eV": 4.07, "magnetic_order": "none"}, "notes_on_the_results": {"notes": ["With 2% less and more volume (steps of 0.02 in ln V), and the shape and atoms relaxed, the pressure changes by +0.33 and −0.28 GPa, which is a bulk modulus of 15.2 GPa. Each 1% of volume changes a by 0.33% and c by 0.33%.", "The r²SCAN gap changes by −15 meV when squeezed and by +13 meV when stretched, so dE/d ln V is 0.71 eV and dE/dP is −46.7 meV per GPa.", "The least direct gap changes by −16 meV when squeezed and by +10 meV when stretched, so its dE/d ln V is 0.64 eV and its dE/dP is −41.8 meV per GPa. The two sides differ, so that slope is rough.", "A small strain leads to a lower energy, so the structure may be unstable, and these results are for it with its symmetry kept.", "A slope of under 1 eV in the volume is within the method's error, so even its sign is unsure."]}, "run_times": {"this_property": ["r²SCAN relaxation in a fixed cell, 5 runs (28 atoms, 108 k-points): from 16 s (1 step) to 44 s (5 steps) on 16 vCPUs (Intel Xeon), summing to 2.3 min.", "r²SCAN single point with band energies, 3 runs (28 atoms, 3×3×3 k-mesh, bands at 26 k-points): 10 to 15 s each on 16 vCPUs (Intel Xeon), summing to 39 s.", "Together these used 47 vCPU-minutes."]}}